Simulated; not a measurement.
{"formula": "Ba2IrO4", "space_group": "P2_1/c", "property": "orbital make-up of the electronic states", "method": {"name": "r²SCAN, with Löwdin's projections of the states", "program": "our DFT code", "known_error": "In our tests on 61 crystals, our DFT code and VASP agreed within 0.05 eV on a centre and 1 point on a share nine times in ten, but another choice of orbitals often changes a share by 10 to 60% of itself, and typically moves a centre by 0.1 eV, or by 0.3 for an early metal's d and 0.7 for a metal's p."}, "notes": ["Our DFT code projects the states on free atoms' orbitals, made orthogonal by Löwdin's method, and our own script averages over energy, so counts and shares are approximate.", "A shell's centre is the mean energy of the middle 80% of its filled states, over all its element's atoms, and its marks are the means around their 10% and 90% points. Its count includes its share of the bonds, so a formally empty shell has one too.", "What a shell has below the lowest energy that is counted, as in the 2s bands of N, O and F, is left out, so its count can be short.", "Energies are from the valence-band top, and states are counted down to −12 eV, or −17 for Ba 5p. A shell may have gaps between its marks, so its centre is a mean and needn't be a level. Weight in a distant band can pull a mark far out, and the centre too.", "The shares of the highest filled and the lowest empty state are means over any states that are degenerate with them. Those within 0.3 eV can differ, since a flatter band nearby can outweigh that state.", "The rest of the states lies in shells that aren't named, such as most elements' outer s, or in no orbital, as between the atoms. Most metals' empty p shells aren't projected on, so their neighbours' counts and shares take in part of that weight.", "The empty d shell of Ba is projected on for the shares, and not for the counts.", "The d shell of Ba is wide enough to take in part of the neighbours' states, so its weight in the filled states can be too high.", "These states are calculated without spin–orbit coupling, which would split Ba 5p and Ir 5d.", "The remaining notes are on the crystal's structure and ground state.", "With spin–orbit coupling a gap in r²SCAN is usually too narrow, so it needn't be nearer the real one than the gap without.", "The magnetic orders were compared without spin–orbit coupling, which is strong on Ir, and can change which is lowest.", "r²SCAN can choose the wrong magnetic order, or give one to a crystal that really has none."], "caution": "The crystal's structure or ground state is in some doubt; see the notes after the results.", "structure": {"cell": {"a": 6.576, "b": 7.483, "c": 11.826, "beta": 118.47}, "sites": [["Ba", "4e", 0.0013, 0.0411, 0.2798], ["Ba", "4e", 0.3529, 0.6757, 0.5816], ["Ir", "4e", 0.3328, 0.1953, 0.5868], ["O", "4e", 0.0631, 0.2424, 0.0981], ["O", "4e", 0.2485, 0.1524, 0.938], ["O", "4e", 0.3493, 0.6931, 0.8716], ["O", "4e", 0.3775, 0.5026, 0.1951]], "relaxed_in": "r²SCAN", "starting_structure": "a guess, made by putting other elements into another crystal's structure, and relaxing or resizing it with learned potentials"}, "values": {"filled_shells": {"Ba 5p": {"electrons_per_atom": 5.9, "centre_eV": -11.82, "lower_mark_eV": -12.2, "upper_mark_eV": -10.9}, "Ir 5d": {"electrons_per_atom": 6.6, "centre_eV": -3.65, "lower_mark_eV": -6.0, "upper_mark_eV": -0.3}, "O 2p": {"electrons_per_atom": 5.1, "centre_eV": -3.07, "lower_mark_eV": -5.6, "upper_mark_eV": -1.0}}, "shares_within_0.3_eV_of_the_valence_band_top_percent": {"O 2p": 50, "Ir 5d": 42, "Ba 5d": 4, "the rest": 3}, "shares_within_0.3_eV_of_the_conduction_band_bottom_percent": {"Ir 5d": 55, "O 2p": 35, "Ba 5d": 7, "the rest": 3}, "shares_of_the_highest_filled_state_percent": {"O 2p": 51, "Ir 5d": 42, "Ba 5d": 3, "the rest": 4}, "shares_of_the_lowest_empty_state_percent": {"Ir 5d": 53, "O 2p": 35, "Ba 5d": 9, "the rest": 2}}, "ground_state": {"method": "r²SCAN", "program": "our DFT code", "energy_above_hull_meV_per_atom": 67, "magnetic_order": "antiferromagnetic"}, "notes_on_the_results": {"notes": ["The highest energy at which Ba 5p holds most of the states is −11.45 eV, and the next band begins 5.15 eV above that.", "The remaining notes are on the crystal's structure and ground state.", "Another structure of this formula, one built by analogy with a form of Sr₂IrO₄, in space group I4_1/acd, lies 55 meV per atom below the crystal.", "Another structure of this formula, one from the Materials Project in space group I4/mmm, lies 53 meV per atom below the crystal.", "The ground state's band edges weren't searched for again with spin–orbit coupling, so its gap with that may be too wide.", "Without a U, the gap in r²SCAN of a compound with moments on an open d shell can be several times too narrow."]}, "run_times": {"this_property": ["Our DFT code, r²SCAN single point with density of states, 2 runs (56 atoms, 3×3×3 k-mesh, 6×6×6 k-mesh for the density of states, spin-polarised): 13 to 16 min each on 16 vCPUs (AMD EPYC).", "Of these, the runs added for the analysis of the shells (methods run: r²SCAN) used 3.6 vCPU-hours.", "Of these, the runs added for the analysis of the band edges (methods run: r²SCAN) used 4.2 vCPU-hours.", "A calculation may also rest on runs that weren't added for it."]}}